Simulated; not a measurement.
{"formula": "HfC", "space_group": "Fm-3m", "property": "relaxed structure and ground state", "method": {"name": "rVV10", "program": "VASP 6.6.1", "in_general": "The crystal is relaxed with density functional theory in VASP, a plane-wave PAW code, using rVV10, a nonlocal van der Waals functional, with spin. DFT starts from a learned potential's guess (PET-MAD or PET-OMat) where that lies near the starting structure, and from the starting structure too where the guess goes far. A few collinear magnetic orders are tried wherever a moment survives, and the relaxation keeps the starting symmetry unless such an order lowers it. All this is at 0 K, for perfectly ordered crystals, without zero-point energy, spin–orbit coupling or a Hubbard U. VASP gives the energies, forces and stresses, and our own optimiser moves the atoms and the cell, with the stress corrected for the finite cutoff."}, "structure": {"cell": {"a": 4.682}, "sites": [["Hf", "4a", 0, 0, 0], ["C", "4b", 0.5, 0.5, 0.5]], "relaxed_in": "rVV10", "starting_structure": "a calculated one from the Materials Project", "before_relaxation": {"space_group": "Fm-3m", "cell": {"a": 4.634}, "sites": [["Hf", "4a", 0, 0, 0], ["C", "4b", 0.5, 0.5, 0.5]]}}, "values": {"volume_Å3_per_atom": 12.83, "density_g_per_cm3": 12.33, "formation_energy_eV_per_atom": -0.862, "band_gap_eV": 0.0, "magnetic_order": "none"}, "notes_on_the_results": {"notes": ["Relaxed HfC: space group Fm-3m, 2 atoms in the primitive cell, 12.83 Å³ per atom, 12.33 g/cm³", "Neighbours: Hf has 6 C at 2.34 Å and 12 Hf at 3.31 Å [HfC₆ octahedron]. C has 6 Hf at 2.34 Å.", "Formation energy: −0.862 eV per atom, from hcp Hf (space group P6_3/mmc) and graphite (space group P6_3/mmc).", "Magnetism: no moments. No lower state came from starting with parallel spins.", "Band gap (rVV10): none, so it is a metal. Its electrons could fill whole bands, but these overlap the next by at least 1.40 eV. The density of states at the Fermi level, averaged over about 0.1 eV, is 0.14 per eV per atom."]}, "run_times": {"this_calculation": ["VASP, rVV10 single point, 3 runs (2 atoms, light settings): from 9 s (12×12×12 k-mesh) to 16 s (12×12×12 k-mesh, spin-polarised) on 16 vCPUs, summing to 37 s.", "The learned potential PET-OMat, finite-difference Hessian to precondition DFT's relaxation, 2 runs (2 atoms): 8 to 9 s each on 4 vCPUs (AMD EPYC).", "VASP, rVV10 relaxation, 2 runs (2 atoms): 20 s (12×12×12 k-mesh, 2 steps) and 37 s (16×16×16 k-mesh, 3 steps) on 16 vCPUs.", "VASP, rVV10 single point with band energies (2 atoms, 12×12×12 k-mesh, bands at 145 k-points): 20 s on 16 vCPUs (AMD EPYC).", "Together these used 32 vCPU-minutes."]}}